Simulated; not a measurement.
{"formula": "Ba3Gd2P4S16", "space_group": "Pbcn", "property": "relaxed structure and ground state", "method": {"name": "RPBE", "program": "dft", "in_general": "The crystal is relaxed with density functional theory in a plane-wave PAW code, using RPBE, a GGA functional, with spin. DFT starts from a learned potential's guess (PET-MAD or PET-OMat) where that lies near the starting structure, and from the starting structure too where the guess goes far. A few collinear magnetic orders are tried wherever a moment survives, and the relaxation keeps the starting symmetry unless such an order lowers it. All this is at 0 K, for perfectly ordered crystals, without zero-point energy, spin–orbit coupling, a Hubbard U or long-range dispersion forces."}, "values": {"volume_Å3_per_atom": 28.04, "density_g_per_cm3": 3.23, "formation_energy_eV_per_atom": -1.14, "band_gap_eV": 1.46, "least_direct_gap_eV": 1.46, "magnetic_order": "antiferromagnetic", "net_spin_moment_μB_per_formula_unit": 0.0, "largest_atomic_spin_moment_μB": 6.9}, "structure": {"cell": {"a": 19.968, "b": 10.686, "c": 13.14}, "sites": [["Ba", "4c", 0, 0.1075, 0.25], ["Ba", "8d", 0.2258, 0.2057, 0.5901], ["Gd", "8d", 0.0724, 0.375, 0.8866], ["P", "8d", 0.1018, 0.4961, 0.1402], ["P", "8d", 0.1307, 0.0696, 0.9479], ["S", "8d", 0.019, 0.3893, 0.0995], ["S", "8d", 0.0335, 0.124, 0.9141], ["S", "8d", 0.0682, 0.3238, 0.6692], ["S", "8d", 0.1487, 0.0715, 0.1037], ["S", "8d", 0.148, 0.1033, 0.3881], ["S", "8d", 0.15, 0.4365, 0.2665], ["S", "8d", 0.1646, 0.4939, 0.5161], ["S", "8d", 0.1886, 0.2129, 0.8834]], "relaxed_in": "RPBE", "starting_structure": "a measured one from the Crystallography Open Database", "before_relaxation": {"space_group": "Pbcn", "cell": {"a": 19.127, "b": 10.28, "c": 12.648}, "sites": [["Ba", "4c", 0, 0.1196, 0.25], ["Ba", "8d", 0.2279, 0.2108, 0.6111], ["Gd", "8d", 0.0737, 0.3714, 0.8871], ["P", "8d", 0.1032, 0.4957, 0.1396], ["P", "8d", 0.131, 0.0597, 0.9517], ["S", "8d", 0.0167, 0.3871, 0.1005], ["S", "8d", 0.032, 0.1165, 0.9139], ["S", "8d", 0.0699, 0.3188, 0.6674], ["S", "8d", 0.1464, 0.0685, 0.1126], ["S", "8d", 0.1505, 0.1185, 0.3946], ["S", "8d", 0.1529, 0.4325, 0.2688], ["S", "8d", 0.1688, 0.4931, 0.5148], ["S", "8d", 0.193, 0.205, 0.8859]]}}, "measured": ["The calculation began from the structure of COD 4000672 (Klawitter et al., Chemistry of Materials, 2005, doi:10.1021/cm051860n)."], "notes_on_the_results": {"notes": ["Relaxed Ba₃Gd₂P₄S₁₆: space group Pbcn, 100 atoms in the primitive cell, 28.04 Å³ per atom, 3.23 g/cm³", "Neighbours: Ba1 has 8 S at 3.35 to 3.62 Å [distorted BaS₈ cube]. Ba2 has 9 S at 3.26 to 3.93 Å. Gd has 8 S at 2.82 to 3.11 Å. P1 and P2 have 4 S at 2.02 to 2.10 Å. S1 and S3 have 1 P at 2.07 to 2.08 Å, 2 Gd at 2.91 to 3.11 Å and 1 Ba at 3.55 to 3.62 Å. S2 and S6 have 1 P at 2.02 to 2.07 Å, 1 Gd at 2.82 to 2.99 Å and 1 Ba at 3.35 to 3.72 Å. S4 has 1 P at 2.08 Å and 3 Ba (1 at 3.34, 1 at 3.46 and 1 at 3.56 Å). S5 has 1 P at 2.04 Å and 2 Ba at 3.26 and 3.47 Å. S7 has 1 P at 2.06 Å, 1 Gd at 2.87 Å and 2 Ba at 3.29 and 3.45 Å. S8 has 1 P at 2.10 Å, 1 Gd at 2.90 Å and 2 Ba at 3.32 and 3.93 Å. The shortest Ba–P distance is 3.97 Å.", "Formation energy: −1.140 eV per atom, from bcc Ba (space group Im-3m), ferromagnetic hcp Gd (space group P6_3/mmc), black P (space group Cmce; measured enthalpies usually start from red P or else from white P, which lies higher) and orthorhombic S₈ (space group Fddd).", "Magnetism: undecided, since the lowest states are too close to rank with confidence. One has a net moment of 3.5 μB per formula unit, and the results here are for another, which is antiferromagnetic, with no net moment. Spins are parallel out to 4.61 Å, and opposed in all of the Gd–Gd pairs at 4.94 Å and in all at 7.09 Å. The spins form (010) layers 2.7 Å apart, two up and two down. The moments within atomic spheres, whose radii are about 0.4 of each atom's shortest bond and so grow with it, are Gd ±6.90 μB. A doubled cell would be over our limit of 160 atoms, so spins that are one cell apart were parallel in every start.", "This is the lowest state found from 25 collinear starts. On the structure relaxed from parallel spins, rougher runs with fewer k-points give the states these energies in meV per Gd, by the share of Gd–Gd pairs that are opposed: this order (none at 4.61 Å, all at 4.94 Å and all at 8.88 Å), −0.4; none at 4.61 Å, all at 4.94 Å and none at 8.88 Å, −0.4; half at 4.61 Å, all at 4.94 Å and half at 8.88 Å, −0.3; 1/4 at 4.61 Å, 3/4 at 4.94 Å and 3/4 at 8.88 Å, −0.3; all at 4.61 Å, all at 4.94 Å and all at 8.88 Å, −0.2; parallel, 0. With the full k-points, and relaxed only where that promised a gain, this state lies 0.4 meV per Gd below parallel spins. Relaxing this order promised next to no gain, so its structure is the one to which the parallel start relaxed. The list leaves out further states, from −0.3 up.", "Band gap (RPBE): 1.46 eV, direct, at Γ. The conduction bands are as low at the zone-boundary point k = (0, 0.5, 0), to within 0.01 eV. Here k is in the reciprocal axes of the conventional cell."]}, "run_times": {"this_calculation": ["The learned potential PET-OMat, first guess at the structure, which DFT may not use (100 atoms): 11 s on 4 vCPUs (AMD EPYC).", "RPBE single point, 29 runs (100 atoms, spin-polarised): from 32 s (4 k-points, light settings) to 6.0 min (18 k-points) on 16 vCPUs, summing to 54 min.", "RPBE relaxation (100 atoms, 4 k-points, spin-polarised, 7 steps): 2.8 min on 16 vCPUs (Intel Xeon).", "RPBE single point with band energies, 2 runs (100 atoms, 18 k-points, spin-polarised): 8.1 min (bands at 9 k-points) and 20 min (bands at 20 k-points) on 16 vCPUs (Intel Xeon).", "Together these used 23 vCPU-hours."]}}